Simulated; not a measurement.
{"property": "binding energies and charge levels of a defect pair", "host": "bixbyite Y₂O₃", "formula": "Y2O3", "space_group": "Ia-3", "defect": "Al on a site of Y next to Hf on a site of Y", "symbol": "Al_Y–Hf_Y", "method": "The defects' values and the gaps are calculated by DFT, and not measured. The main ones are the hybrid HSE06's, with PBE0's and r²SCAN's beside them where those were obtained. The program is the DFT code, a plane-wave PAW code, at 420 eV, with one mean-value k-point in each supercell. In every functional the cell is held at r²SCAN's lattice, and the host's sites and the distances between them are r²SCAN's. At each charge r²SCAN relaxed many starts in the small cell (sites, bonds made or broken, spins and random moves), and the best of those in the main cell. HSE06 then relaxed the best few at the charges that might be stable, with further starts where a carrier might settle on one atom. PBE0, whose gap is wider, relaxed HSE06's lowest states again. Charged cells have Kumagai and Oba's correction (Phys. Rev. B 89, 195205), by our own code, with the static permittivity. Band edges are the perfect crystal's in the same functional, a hybrid's from a coarse mesh plus r²SCAN's change to a fine one, and they aren't shifted to the measured gap. As a check of the size, r²SCAN's lowest structures were relaxed again in the large cell. There is no spin–orbit coupling, dispersion term or vibrational energy. Each run's spin is collinear and fixed. Open shells with no net spin were tried only on dangling bonds in a covalent crystal, or where some moments had turned over by themselves. Holes on separate anions were mostly tried only with parallel spins, so their net spin is undecided.", "known_error": "Against 60 measured levels of pairs, most of them in Si and none a deep one in an oxide, this method's HSE06 missed by 0.09 eV on average and by at most 0.42, so close levels or spins may be in the wrong order, and 14 of the 60 came out metastable or at or beyond a band's edge. Against 18 measured binding energies HSE06 missed by 0.21 eV on average and by at most 0.74, nearly always binding too strongly. Other functionals' values weren't checked against measurements. Levels in wide-gap oxides and nitrides are probably less sure, since they move with the share of exact exchange. The large cell moved about 95% of r²SCAN's levels and bindings by 0.09 eV or less, though it tends to move a layered host's further. Searching 61 defects again, with three times the random moves, found a lower state in HSE06 for 5 of them, by 0.2 to 0.5 eV, and at 7 of 183 stable charges.", "definitions": "The two parts are nearest neighbours of their kinds of site, and an interstitial lies beside its partner or on an atom beside it. A binding energy is the separate parts' energy less the pair's, so it's positive where they attract. At a fixed charge the parts share it in the cheapest way that their counted states allow, which may leave a hole (h⁺) or an electron (e⁻) to the crystal. At a given Fermi level each has its own stable charge, and electrons come and go at that level. A neutral defect is the lowest of its neutral state and its charged ones with their carriers given to the crystal, at the band's edge or self-trapped. Each charge has the lowest sites, shape and spin that were found for it, so a level may join states on unlike sites. Levels are thermodynamic. Stable charges, structures and unlabelled values are HSE06's. A level at or just beyond an edge is of a localised state, and may lie inside the real gap, above all where HSE06's is too narrow. Another functional's values are for the same charges, from its own valence band, and may lie outside its own gap. They're left out where no such state was obtained in it, or its lowest isn't counted. A state isn't counted if a carrier has over 30% of its weight spread on the far half of the atoms, so shallow, hydrogen-like levels are missing, and such a donor or acceptor shows as charged across the gap. Nor is one in which the host breaks down at an extreme charge, by joining its anions with more holes than the parts bring or by further atoms leaving their sites, though most that have a milder charge's shape do count, as do most pairs with v_O at +2. Such states weren't searched in full. A state's energy is its cell's less the perfect cell's, with its electrons exchanged at the valence band's top and no reservoir for its atoms. Its nearest atoms are in Å from its middle. An atom's moment is the spin in its share of the cell, which can be a neighbour's dangling bond's. A small v is a vacancy.", "notes_with_values_in_HSE06_unless_they_name_another_method": ["Some of these results are doubtful; see the notes after them."], "band_gap_eV": {"HSE06": 5.66, "PBE0": 6.38, "r2SCAN": 4.68}, "binding_energies": {"at_fixed_charge": [{"reaction": "Al_Y(+1) + Hf_Y(+1) → Al_Y–Hf_Y(+2)", "binding_eV": {"HSE06": -0.02, "PBE0": -0.02, "r2SCAN": -0.02, "r2SCAN_in_the_large_cell": -0.02}}, {"reaction": "Al_Y(0) + Hf_Y(+1) → Al_Y–Hf_Y(+1)", "binding_eV": {"HSE06": 0.21, "PBE0": 0.21, "r2SCAN": 0.17, "r2SCAN_in_the_large_cell": 0.16}}, {"reaction": "Al_Y(0) + Hf_Y(0) → Al_Y–Hf_Y(0)", "binding_eV": {"HSE06": 0.36, "PBE0": 0.36, "r2SCAN": 0.31, "r2SCAN_in_the_large_cell": 0.28}}, {"reaction": "Al_Y(-1) + Hf_Y(0) → Al_Y–Hf_Y(-1)", "binding_eV": {"HSE06": 0.36, "PBE0": 0.36, "r2SCAN": 0.08, "r2SCAN_in_the_large_cell": 0.06}}], "by_fermi_level_in_HSE06": [{"fermi_level": "the host's own trapped hole's", "reaction": "Al_Y(+2) + Hf_Y(+1) + e⁻ → Al_Y–Hf_Y(+2)", "doubt": "Undecided, since in HSE06 it would move by +0.9 eV with the rearranged states that aren't counted.", "binding_eV": {"HSE06": -0.51}}, {"fermi_level": "mid-gap", "reaction": "Al_Y(0) + Hf_Y(+1) → Al_Y–Hf_Y(+1)", "binding_eV": {"HSE06": 0.21}}, {"fermi_level": "the conduction band's bottom", "reaction": "Al_Y(-1) + Hf_Y(-1) → Al_Y–Hf_Y(-1) + e⁻", "binding_eV": {"HSE06": 0.16}}], "between_neutral_defects_in_HSE06": {"binding_eV": {"HSE06": 0.36}, "with_their_carriers_in_the_crystal": []}, "further_apart_in_r2SCAN": {"charge": 1, "about": "Some pairings beyond nearest neighbours, on the nearest pair's kinds of site, each relaxed once at its spin, with no search. A negative energy means that it's bound more strongly.", "pairings": [{"sites_apart_Å": 5.31, "energy_above_the_nearest_pair_eV": {"r2SCAN": 0.19}}, {"sites_apart_Å": 5.31, "energy_above_the_nearest_pair_eV": {"r2SCAN": 0.24}}, {"sites_apart_Å": 5.35, "energy_above_the_nearest_pair_eV": {"r2SCAN": 0.13}}, {"sites_apart_Å": 5.35, "energy_above_the_nearest_pair_eV": {"r2SCAN": 0.2}}]}}, "stable_charges_in_HSE06": [2, 1, 0, -1], "charge_transition_levels": [{"transition": "(+2/+1)", "above_valence_band_eV": {"HSE06": 0.63, "PBE0": 1.02, "r2SCAN": 0.04, "r2SCAN_in_the_large_cell": 0.04}, "below_conduction_band_in_HSE06_eV": 5.02}, {"transition": "(+1/0)", "above_valence_band_eV": {"HSE06": 5.04, "PBE0": 5.43, "r2SCAN": 4.25, "r2SCAN_in_the_large_cell": 4.27}, "below_conduction_band_in_HSE06_eV": 0.62}, {"transition": "(0/-1)", "above_valence_band_eV": {"HSE06": 5.3, "PBE0": 5.7, "r2SCAN": 4.75, "r2SCAN_in_the_large_cell": 4.74}, "below_conduction_band_in_HSE06_eV": 0.35}], "parts_alone": {"Al_Y": {"stable_charges_in_HSE06": [2, 1, 0, -1], "charge_transition_levels": [{"transition": "(+2/+1)", "above_valence_band_eV": {"HSE06": 0.62, "PBE0": 1.0, "r2SCAN": -0.03, "r2SCAN_in_the_large_cell": -0.04}, "below_conduction_band_in_HSE06_eV": 5.04}, {"transition": "(+1/0)", "above_valence_band_eV": {"HSE06": 0.87, "PBE0": 1.25, "r2SCAN": 0.23, "r2SCAN_in_the_large_cell": 0.23}, "below_conduction_band_in_HSE06_eV": 4.79}, {"transition": "(0/-1)", "above_valence_band_eV": {"HSE06": 5.31, "PBE0": 5.7, "r2SCAN": 4.52, "r2SCAN_in_the_large_cell": 4.51}, "below_conduction_band_in_HSE06_eV": 0.35}]}, "Hf_Y": {"stable_charges_in_HSE06": [1, 0, -1], "charge_transition_levels": [{"transition": "(+1/0)", "above_valence_band_eV": {"HSE06": 5.18, "PBE0": 5.57, "r2SCAN": 4.39, "r2SCAN_in_the_large_cell": 4.39}, "below_conduction_band_in_HSE06_eV": 0.47}, {"transition": "(0/-1)", "above_valence_band_eV": {"HSE06": 5.45, "PBE0": 5.85, "r2SCAN": 4.75, "r2SCAN_in_the_large_cell": 4.72}, "below_conduction_band_in_HSE06_eV": 0.2}]}}, "states": [{"method": "HSE06", "charge": 2, "stable_for_fermi_levels_eV": [0.0, 0.63], "net_spin_μB": 1, "structure": "One Al lies on a 6-fold site of Y, with 4 O at 1.84 to 1.87 Å. One Hf lies on a 6-fold site of Y, with 6 O at 2.02 to 2.30 Å. Those two atoms are 3.49 Å apart. Its largest moments, in μB, are 0.81 on O.", "energy_eV": {"HSE06": -8558.282}, "of_which_Kumagai_Oba_correction_eV": 0.322, "nearest_atoms": ["Al -0.02 -1.13 1.32", "Hf 0.02 1.13 -1.32", "O 1.10 -0.17 0.22", "O 1.13 -2.12 2.38", "O -0.94 -2.30 0.21", "O -0.92 -0.10 2.58", "O -1.54 0.60 -0.16", "O -0.99 2.66 -2.31", "O 1.13 2.62 -0.35", "O 1.56 0.40 -2.57", "O -1.14 -0.10 -2.73", "O -1.74 -2.94 2.78"], "next_state_found": {"method": "HSE06", "higher_by_eV": {"HSE06": 0.1}, "net_spin_μB": 1, "structure": "One Al lies 0.37 Å from a 6-fold site of Y, with 5 O at 1.84 to 2.02 Å. One Hf lies on a 6-fold site of Y, with 6 O at 2.01 to 2.23 Å. Those two atoms are 4.39 Å apart. Its largest moments, in μB, are 0.56 on O and 0.42 on O."}}, {"method": "HSE06", "charge": 1, "stable_for_fermi_levels_eV": [0.63, 5.04], "net_spin_μB": 0, "structure": "One Al lies 0.52 Å from a 6-fold site of Y, with 4 O at 1.81 to 1.91 Å. One Hf lies on a 6-fold site of Y, with 6 O at 2.01 to 2.20 Å. Those two atoms are 4.05 Å apart.", "energy_eV": {"HSE06": -8557.647}, "of_which_Kumagai_Oba_correction_eV": 0.054, "nearest_atoms": ["Al 1.29 -0.04 -1.55", "Hf -1.29 0.04 1.55", "O 2.63 0.93 -2.30", "O 0.43 -1.30 -2.55", "O 2.31 -0.86 -0.23", "O 0.03 1.29 -2.11", "O -0.02 1.45 0.91", "O -0.55 -1.44 0.34", "O -2.63 0.94 0.16", "O 0.02 -0.89 2.98", "O -2.28 1.44 2.91", "O -2.73 -1.30 2.54"], "next_state_found": {"method": "HSE06", "higher_by_eV": {"HSE06": 0.05}, "net_spin_μB": 0, "structure": "One Al lies on a 6-fold site of Y, with 4 O at 1.85 to 1.89 Å. One Hf lies on a 6-fold site of Y, with 6 O at 2.02 to 2.27 Å. Those two atoms are 3.50 Å apart."}}, {"method": "HSE06", "charge": 0, "stable_for_fermi_levels_eV": [5.04, 5.3], "net_spin_μB": 1, "structure": "One Al lies 0.53 Å from a 6-fold site of Y, with 4 O at 1.81 to 1.89 Å. One Hf lies on a 6-fold site of Y, with 6 O at 2.01 to 2.21 Å. Those two atoms are 4.08 Å apart. Its largest moments, in μB, are 0.20 on Y.", "energy_eV": {"HSE06": -8552.609}, "of_which_Kumagai_Oba_correction_eV": 0, "nearest_atoms": ["Al 1.31 -0.03 -1.56", "Hf -1.31 0.03 1.56", "O 0.43 -1.30 -2.52", "O 2.65 0.93 -2.31", "O 2.31 -0.85 -0.23", "O 0.09 1.30 -2.10", "O -0.05 1.45 0.89", "O -0.57 -1.46 0.36", "O -2.66 0.89 0.23", "O 0.01 -0.91 2.99", "O -2.29 1.44 2.93", "O -2.75 -1.31 2.55", "Y -1.34 0.11 -3.63"], "next_state_found": {"method": "HSE06", "higher_by_eV": {"HSE06": 0.02}, "net_spin_μB": 1, "structure": "One Al lies 0.51 Å from a 6-fold site of Y, with 4 O at 1.82 to 1.86 Å. One Hf lies on a 6-fold site of Y, with 6 O at 2.01 to 2.22 Å. Those two atoms are 4.02 Å apart. No atom near it has a moment of 0.1 μB."}}, {"method": "HSE06", "charge": -1, "stable_for_fermi_levels_eV": [5.3, 5.66], "net_spin_μB": 0, "structure": "One Al lies between the sites, with 2 O at 1.77 to 1.79 Å. One Hf lies on a 6-fold site of Y, with 6 O at 1.97 to 2.22 Å. A 6-fold site of Y is empty, 1.15 Å from the Al and 3.56 Å from the Hf. Those two atoms are 4.07 Å apart.", "energy_eV": {"HSE06": -8547.304}, "of_which_Kumagai_Oba_correction_eV": 0.155, "nearest_atoms": ["Al 1.42 0.36 -0.65", "Hf -1.89 -0.19 1.65", "O 2.11 0.73 -2.23", "O 2.01 -1.20 0.00", "O -0.74 1.32 1.13", "O -1.07 -1.64 0.45", "O -3.23 0.71 0.26", "O -0.54 -1.11 3.09", "O -3.31 -1.51 2.66", "O -2.89 1.23 3.04", "O -0.86 1.42 -2.33", "O -0.52 -1.71 -2.82", "Y 3.47 2.50 -1.30", "Y 3.46 -0.09 1.65"], "next_state_found": {"method": "HSE06", "higher_by_eV": {"HSE06": 0.11}, "net_spin_μB": 0, "structure": "One Al lies 0.96 Å from a 6-fold site of Y, with 3 O at 1.80 to 2.07 Å. One Hf lies on a 6-fold site of Y, with 6 O at 1.97 to 2.21 Å. Those two atoms are 3.99 Å apart."}}], "search": {"charges_tried": [-3, -2, -1, 0, 1, 2, 3], "r2SCAN_relaxations_in_the_small_cell": 382, "r2SCAN_relaxations_in_the_main_cell": 51, "HSE06_relaxations": 35}, "host_crystal": {"lattice": "relaxed in r²SCAN", "primitive_cell_Å": ["5.3046 5.3046 5.3046", "5.3046 -5.3046 -5.3046", "-5.3046 5.3046 -5.3046"], "atoms_Å": ["Y 0.0000 0.0000 0.0000", "Y 0.0000 5.3046 0.0000", "Y 0.0000 0.0000 -5.3046", "Y 5.3046 0.0000 0.0000", "Y -2.3069 5.3046 -2.6523", "Y 7.6115 0.0000 -2.6523", "Y 2.3069 0.0000 -2.6523", "Y 2.9977 5.3046 -2.6523", "Y 2.6523 2.9977 0.0000", "Y 2.6523 2.3069 -5.3046", "Y 7.9569 2.3069 0.0000", "Y -2.6523 2.9977 -5.3046", "Y 0.0000 2.6523 -7.6115", "Y 5.3046 2.6523 2.3069", "Y 5.3046 2.6523 -2.9977", "Y 0.0000 2.6523 -2.3069", "O 1.0434 1.4936 -3.9266", "O 4.2612 3.8110 -1.3780", "O -1.0434 3.8110 -3.9266", "O 6.3480 1.4936 -1.3780", "O 1.0434 9.1156 -1.3780", "O 4.2612 -3.8110 -3.9266", "O -1.0434 6.7981 -1.3780", "O 6.3480 -1.4936 -3.9266", "O 1.3780 6.3480 -3.8110", "O 3.9266 -1.0434 -1.4936", "O 1.3780 4.2612 -1.4936", "O 3.9266 1.0434 -3.8110", "O 3.9266 6.3480 3.8110", "O 1.3780 -1.0434 -9.1156", "O 3.9266 4.2612 1.4936", "O 1.3780 1.0434 -6.7981", "O 1.4936 6.6826 1.0434", "O 3.8110 -1.3780 -6.3480", "O 3.8110 6.6826 -1.0434", "O 1.4936 -1.3780 -4.2612", "O 3.8110 3.9266 -4.2612", "O 1.4936 1.3780 -1.0434", "O 1.4936 3.9266 -6.3480", "O 3.8110 1.3780 1.0434"], "static_permittivity_in_r2SCAN_xx_yy_zz": [12.8, 12.8, 12.8], "supercells": {"small": {"atoms": 80, "nearest_image_Å": 10.6}, "main": {"atoms": 160, "nearest_image_Å": 15, "matrix": [[-1, 1, 0], [0, -1, 1], [1, 2, 1]], "k_point": [-0.02, -0.23, -0.25]}, "large": {"atoms": 320, "nearest_image_Å": 18.4}}}, "notes_on_the_results": {"notes_with_values_in_HSE06_unless_they_name_another_method": ["As the cell gives it, Al_Y–Hf_Y would also take the charge -2 within 0.3 eV of the conduction band. That isn't counted, as those electrons may be the host's own, and so may those of any level as near to that band.", "Al_Y–Hf_Y(+3) has a state in which atoms of the host have joined or left their sites to take the further holes, which isn't counted. It would lie under the less positive charges for a Fermi level below 0.81 eV.", "As the cell gives it, Al_Y would also take the charge -2 within 0.3 eV of the conduction band. That isn't counted, as those electrons may be the host's own, and so may those of any level as near to that band.", "As the cell gives it, Hf_Y would also take the charge -2 within 0.3 eV of the conduction band. That isn't counted, as those electrons may be the host's own, and so may those of any level as near to that band.", "In HSE06 the host traps a hole by itself, 0.13 eV from the band's edge, so a further one that a defect holds no more than 0.05 eV deeper isn't counted."]}, "run_times": ["search of many r²SCAN relaxations, four at a time, in the small cell, 10 runs (80 atoms): 1,032 to 2,603 s each on 16 vCPUs (AMD EPYC).", "r²SCAN relaxation, in the main cell, 56 runs: 56 to 596 s each on 8 vCPUs (AMD EPYC).", "HSE06 band edges, in the primitive cell (40 atoms): 18 s on 32 vCPUs (AMD EPYC).", "r²SCAN band edges, in the primitive cell, 2 runs (40 atoms): 7 to 10 s each on 32 vCPUs (AMD EPYC).", "HSE06 relaxation, in the main cell, 36 runs: 6 to 24 s each on one H100.", "r²SCAN relaxation, in the large cell, 6 runs: 5 to 14 s each on one H100.", "PBE0 relaxation, in the main cell, 6 runs: 7 to 16 s each on one H100.", "PBE0 band edges, in the primitive cell (40 atoms): 13 s on 32 vCPUs (AMD EPYC)."]}